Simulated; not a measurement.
{"property": "core-level binding energies and their shifts (XPS)", "surface": "amorphous SiO₂ with 4.1 OH per nm²", "species": "Zr(NMe2)4 (tetrakis(dimethylamido)zirconium), after a reaction on the surface. It has become C8H26N4Zr (with H2 from the slab, bonded to the surface's O). Within the slab 3 O–H bonds opened and 1 O–H bond formed.", "structure_from": "r²SCAN+rVV10 in our DFT code relaxed it, after a search with a learned potential. That search was for the whole adsorbate and met this product on the way, so other products may lie lower, and the barrier to it wasn't calculated. In that functional it lies at -3.61 eV from the clean slab and the free adsorbate.", "series": ["Core levels of the products of the adsorption of compounds of Zr on amorphous SiO₂ with 4.1 OH per nm², changing the ligands", "Core levels of the products of the adsorption of the compounds M(NMe2)4 on amorphous SiO₂ with 4.1 OH per nm², changing the central atom M", "Core levels of the products of the adsorption of Zr(NMe2)4 on hydroxylated amorphous oxides, changing the oxide", "Core levels of the products of the adsorption of Zr(NMe2)4 on hydroxylated SiO₂, changing its form and face", "Core levels of the products of the adsorption of Zr(NMe2)4 on the metals, nitrides and oxides that meet in selective deposition, changing the surface", "Core levels of the products of the adsorption of Zr(NMe2)4 on amorphous SiO₂, changing how the surface is ended"], "slab": "The slab was cut from a glass that the learned potential PET-MAD-S 1.6 quenched from the melt, and that r²SCAN+rVV10 relaxed to zero stress. Its lower part is held, and the cut bonds there are capped with H or OH. That potential chose which silanols to condense, and annealed the top, and r²SCAN+rVV10 then chose among several forms. Here its cell has 60 O, 29 Si, 36 H, Zr, 8 C and 4 N in all, on 1.45 nm², which makes 0.69 of the added species per nm². This is one patch of 1.5 nm² of one glass, whose sites differ from each other and from other patches'. It has strained small rings, and hollows about 5 Å deep. The clean face is metastable, as a rearranged form of a slab of 101 atoms lies about 1.6 eV lower in r²SCAN+rVV10.", "definition": "A binding energy is the energy that takes one electron out of that atom's core shell, with the other electrons relaxed and the nuclei held, as in the main line of an X-ray photoelectron spectrum (XPS). It counts from the clean face's vacuum level, with the substrate's own lines held where they are on the clean face, as spectra are aligned in practice. A measured spectrum counts from the sample's Fermi level, and so lies several eV lower, so it's the distances between the lines here, the substrate's included, that compare with one. A shift is this line less the other, so that a positive one is a higher binding energy. Its initial-state part is the change in the depth of the shell's Kohn–Sham level without a hole, and its final-state part is the rest, which is negative where the hole is better screened. Satellites, multiplets and vibrations are left out.", "method": "Plane-wave PAW DFT in VASP 6.6.1, in r²SCAN, HSE06 and PBEsol, all on that one structure, with a cutoff of 450 eV, real-space projectors, Gaussian smearing of 0.05 eV, the Γ point, and the Coulomb kernel cut off across the vacuum. The PAW files are O, Si_GW, H, Zr_sv, C and N_GW. Each energy is the difference of two self-consistent total energies, with and without the hole (ΔSCF). The hole is spherical and has no spin, and the rest of the core is frozen. The runs have no spin. The electron leaves the slab. Our own classical correction turns the thin slab, with a hole in every cell, into a thick solid with one hole. It treats the hole as a charge in a layered dielectric (after Komsa and Pasquarello, Phys. Rev. Lett. 110, 095505, 2013), whose permittivity is the slab's own answer to a field in r²SCAN. With a hole the bands' fillings are held, with few or no empty bands, so VASP's warnings of too few bands and of their order are expected. The energy is minimised until a step gains under 3 meV, or for at most 16 steps (twice, if those still gain over 30), in PBEsol from the ground state's orbitals, and then in each other functional from the last one's. That aims at the state which grows out of the ground state, though where the hole pulls an empty level down, electrons can drift into it. Charges are Bader's, from critic2, and count the hole's own. They're only a rough guide to a shift, since a hole makes its atom's basin swell, and the border between two atoms of one element moves easily. So a species' gain of Bader electrons overstates what the hole draws from the slab, most of all where its atom is bonded to the surface. A bond here is a distance within about 0.4 Å of the sum of two covalent radii.", "scale": "The calculation gives only differences, so each functional is made to match one measured line of each element, which no shift depends on: Zr 3d5/2 at 178.8 eV from the Fermi level in zirconium (as given by the X-Ray Data Booklet), with HSE06 made to match r²SCAN on ZrCl4 gas instead; N 1s at 405.52 eV in NH3 gas (as given by Jana and Herbert, 2023); C 1s at 290.84 eV in CH4 gas (as given by Wang and Chong, 2025); O 1s at 539.9 eV in H2O gas (as given by Ozaki et al., 2016); Si 2p3/2 at 107.1 eV in SiH4 gas (our estimate from the 107.3 eV that Ozaki et al., 2016 give for Si 2p, which we take for the doublet's centre). ", "known_errors": "Our lab check was on OH, water and small molecules on oxides, half of them on TiO₂. r²SCAN missed 14 measured shifts between two lines of one element in one sample by 0.30 eV on average, or 11% of their mean size (HSE06 by 0.31 eV and PBEsol by 0.29 eV), and by 1.1 at most, and had the right sign in 14 of the 14 of 0.2 eV or more. It missed 4 distances between lines of unlike elements by 0.34 eV on average, or 0.16% (HSE06 by 0.26 eV and PBEsol by 0.53 eV), and by 0.5 at most. That met our own marks. It had no case like this one, with such a species on this sort of substrate, so these values' errors may be larger. A transition metal's own line in a compound is less sure: r²SCAN missed 6 measured shifts of Ti, Cr, Fe and Co between gases by 0.45 eV on average, or 18% (HSE06 by 0.30 eV). The scale of Zr is set in a metallic crystal, and carries over to other materials less well. On such scales r²SCAN's binding energies of gases were off from measurements by -0.1 to +0.1 eV for Sn, -1.2 to -0.3 eV for Ti, -1.1 to -0.3 eV for Cr, +0.3 to +0.4 eV for Fe and +0.2 to +0.9 eV for Co (at most 0.3%), and no other element was tested. A distance between such a line and another element's has that error too, and shifts between like compounds should be surer. On the molecules by which we chose the PAW files, r²SCAN's shifts differed on average from those of all-electron PySCF, whose whole core relaxes, by 0.05 eV for Zr (2%; 4 molecules; 0.05 eV in the final-state part alone), 0.04 eV for N (1%; 8 molecules; 0.02 eV in the final-state part alone), 0.05 eV for C (1%; 10 molecules; 0.03 eV in the final-state part alone), 0.03 eV for O (2%; 8 molecules; 0.05 eV in the final-state part alone) and 0.18 eV for Si (7%; 6 molecules; 0.11 eV in the final-state part alone). In tests on a few insulators and semiconductors, a line moved by 0.03 eV on average and 0.16 at most with the holes twice as far apart, at the same coverage (21 holes, in PBEsol); by 0.03 eV on average and 0.10 at most with a thicker slab (9 holes, in PBEsol); by 0.01 eV on average and 0.08 at most with a finer k-mesh (15 holes, in PBEsol); by 0.03 eV on average and 0.13 at most with a cutoff of 600 eV and exact projectors (9 holes, in r²SCAN). Between our thin slabs of one compound, the distance of the substrate's own lines from each other varies by up to about 0.4 eV (0.7 in SrTiO₃). No shift of a surface species from a free molecule was checked against measurements, and such a one also has the error of the face's vacuum level. The lines are for this coverage, and include the field of the species in the other cells. In three PBEsol tests outside metals, a quarter of the coverage moved a line by 0.14 to 0.37 eV, or 14 to 27% of the species' change to the vacuum level. A line also depends on its structure: bonds 0.02 Å shorter moved one molecule's Hf 4f by 0.22 eV.", "substrate": {"about": "Its own lines are of a hole on one atom near the clean slab's middle, which is only 5 Å under its outermost atoms, moved by their initial-state shifts to the mean of that element's atoms there.", "binding_energy_eV": {"Si 2p3/2": {"r²SCAN": 108.86, "HSE06": 108.91, "PBEsol": 108.59}, "O 1s": {"r²SCAN": 538.2, "HSE06": 538.17, "PBEsol": 538.16}}, "standard_deviation_of_those_atoms'_levels_in_r²SCAN_eV": {"Si": 0.18, "O": 0.16}, "electronic_permittivity_in_the_slab's_middle_in_r²SCAN": 2.3, "change_of_the_vacuum_level_from_the_clean_face's_in_r²SCAN_eV": -1.02}, "lines": [{"line": "Zr 3d5/2", "atom": "Zr1", "which_is": "Zr in C8H26N4Zr, bonded to 4 N, and to 2 O of the surface", "atoms_like_it_with_itself": 1, "bond_lengths_ang": {"N": [2.05, 2.06, 2.41, 2.43], "surface O": [2.1, 2.35]}, "height_over_the_clean_face's_outermost_heavy_atom_ang": 0.9, "binding_energy_eV": {"r²SCAN": 186.56, "HSE06": 186.57, "PBEsol": 186.21}, "shifts": [{"from": "free Zr(NMe2)4's Zr bonded to 4 N", "eV": {"r²SCAN": 1.34, "HSE06": 1.35, "PBEsol": 1.28}, "initial-state_part_in_r²SCAN_eV": 1.86, "final-state_part_in_r²SCAN_eV": -0.52}], "in_r²SCAN": {"bader_charge_without_and_with_the_hole_e": [2.45, 2.39], "species'_gain_of_bader_electrons_with_the_hole": 0.25, "correction_for_the_hole's_images_already_included_eV": 2.49}}, {"line": "N 1s", "atom": "N2", "which_is": "N in C8H26N4Zr, bonded to H, 2 C and Zr", "atoms_like_it_with_itself": 2, "bond_lengths_ang": {"H": [1.02], "C": [1.47, 1.48], "Zr": [2.41]}, "hydrogen_bonds": ["donated to O, 1.96 Å from the H"], "height_over_the_clean_face's_outermost_heavy_atom_ang": -0.2, "binding_energy_eV": {"r²SCAN": 405.37, "HSE06": 405.47, "PBEsol": 405.38}, "shifts": [{"from": "free Zr(NMe2)4's N bonded to 2 C and Zr", "eV": {"r²SCAN": 2.52, "HSE06": 2.59, "PBEsol": 2.37}, "initial-state_part_in_r²SCAN_eV": 2.57, "final-state_part_in_r²SCAN_eV": -0.05}], "in_r²SCAN": {"bader_charge_without_and_with_the_hole_e": [-1.23, -1.21], "species'_gain_of_bader_electrons_with_the_hole": 0.08, "range_of_the_like_atoms'_initial-state_shifts_from_this_one_eV": [0.0, 0.2], "correction_for_the_hole's_images_already_included_eV": 2.39}}, {"line": "C 1s", "atom": "C3", "which_is": "C in C8H26N4Zr, bonded to 3 H and N", "atoms_like_it_with_itself": 8, "bond_lengths_ang": {"H": [1.09, 1.1, 1.1], "N": [1.44]}, "height_over_the_clean_face's_outermost_heavy_atom_ang": 2.9, "binding_energy_eV": {"r²SCAN": 291.38, "HSE06": 291.4, "PBEsol": 291.34}, "shifts": [{"from": "free Zr(NMe2)4's C bonded to 3 H and N (the mean of 8 such atoms, at 290.89 eV in r²SCAN, which lie from 290.81 to 290.98)", "eV": {"r²SCAN": 0.49, "HSE06": 0.48, "PBEsol": 0.47}, "initial-state_part_in_r²SCAN_eV": 1.07, "final-state_part_in_r²SCAN_eV": -0.58}], "in_r²SCAN": {"bader_charge_without_and_with_the_hole_e": [0.35, -0.75], "species'_gain_of_bader_electrons_with_the_hole": 0.1, "range_of_the_like_atoms'_initial-state_shifts_from_this_one_eV": [-0.26, 0.27], "correction_for_the_hole's_images_already_included_eV": 2.59}}, {"line": "N 1s", "atom": "N4", "which_is": "N in C8H26N4Zr, bonded to 2 C and Zr", "atoms_like_it_with_itself": 2, "bond_lengths_ang": {"C": [1.44, 1.45], "Zr": [2.06]}, "height_over_the_clean_face's_outermost_heavy_atom_ang": 1.6, "binding_energy_eV": {"r²SCAN": 403.32, "HSE06": 403.37, "PBEsol": 403.48}, "shifts": [{"from": "free Zr(NMe2)4's N bonded to 2 C and Zr", "eV": {"r²SCAN": 0.48, "HSE06": 0.49, "PBEsol": 0.46}, "initial-state_part_in_r²SCAN_eV": 1.1, "final-state_part_in_r²SCAN_eV": -0.62}], "in_r²SCAN": {"bader_charge_without_and_with_the_hole_e": [-1.3, -1.22], "species'_gain_of_bader_electrons_with_the_hole": 0.13, "correction_for_the_hole's_images_already_included_eV": 2.5}}, {"line": "O 1s", "atom": "O5", "which_is": "surface O bonded to Si, and to Zr of the species", "atoms_like_it_with_itself": 2, "bond_lengths_ang": {"Si": [1.6], "species Zr": [2.35]}, "hydrogen_bonds": ["accepted from O, 1.58 Å from the H", "accepted from O, 2.05 Å from the H"], "height_over_the_clean_face's_outermost_heavy_atom_ang": -0.4, "binding_energy_eV": {"r²SCAN": 536.03, "HSE06": 536.0, "PBEsol": 536.14}, "shifts": [{"from": "the substrate's own line", "eV": {"r²SCAN": -2.17, "HSE06": -2.17, "PBEsol": -2.03}, "initial-state_part_in_r²SCAN_eV": -1.43, "final-state_part_in_r²SCAN_eV": -0.74}], "in_r²SCAN": {"bader_charge_without_and_with_the_hole_e": [-1.53, -0.88], "range_of_the_like_atoms'_initial-state_shifts_from_this_one_eV": [0.0, 0.25], "correction_for_the_hole's_images_already_included_eV": 2.37}}], "agreement_of_the_functionals": {"shifts_whose_sign_they_agree_on": 5, "shifts_whose_sign_they_disagree_on": 0, "their_mean_span": "0.10 eV, or 7% of the shifts' mean size"}, "clean_face's_top_atoms'_binding_energies_in_r²SCAN_eV": ["O bonded to H and Si, 0.0 Å deep: 537.80", "O bonded to H and Si, 0.4 Å deep: 538.92", "O bonded to 2 Si, 2.8 Å deep: 538.15"], "structure": {"about": "In Å, with z along the outward normal. The atoms with lines are numbered, and the rest of the species and the slab's nearest atoms follow.", "cell_ang": [[12.048, 0.0, 0.0], [-0.184, 12.041, 0.0], [0.0, 0.0, 25.0]], "atoms": ["Zr1 0.00 0.00 0.00", "N2 -1.38 -1.65 -1.09", "C3 -2.43 0.78 2.00", "N4 -1.75 0.82 0.73", "O5 1.59 -1.19 -1.27", "H 0.59 2.71 0.27", "H -0.75 -2.45 -1.12", "C 2.24 -1.46 1.70", "N 0.85 -1.09 1.51", "C -0.01 -1.82 2.41", "H 2.55 -1.27 2.74", "H 2.40 -2.52 1.49", "H 2.89 -0.88 1.05", "H 0.10 -2.90 2.29", "H -1.07 -1.58 2.23", "H 0.20 -1.57 3.47", "C 2.53 2.20 0.46", "N 1.11 2.01 0.80", "C 0.88 2.25 2.24", "H 3.13 1.41 0.91", "H 2.66 2.18 -0.62", "H 2.90 3.17 0.84", "H -0.18 2.20 2.45", "H 1.27 3.23 2.54", "H 1.39 1.48 2.81", "C -2.58 -2.09 -0.34", "C -1.76 -1.33 -2.48", "H -2.29 -2.42 0.66", "H -3.08 -2.92 -0.85", "H -3.28 -1.26 -0.25", "H -0.87 -1.17 -3.08", "H -2.33 -2.15 -2.93", "H -2.38 -0.43 -2.50", "C -2.55 1.51 -0.26", "H -1.80 0.35 2.78", "H -2.73 1.79 2.33", "H -3.36 0.18 1.95", "H -2.04 1.55 -1.23", "H -3.52 1.01 -0.42", "H -2.77 2.54 0.04", "H 1.22 -2.71 -1.09", "Si 1.62 -0.02 -2.36", "O 0.81 -3.62 -0.94", "H 3.60 -1.46 -1.01", "O 0.51 1.01 -1.76", "O 3.08 0.71 -2.43", "H 0.48 2.84 -2.11", "O 1.30 -0.49 -3.91", "O 0.51 3.81 -1.99", "O 7.42 0.64 -3.31", "O 4.51 -1.12 -1.16", "O 7.71 3.00 -2.18", "O 9.96 4.26 -2.09", "Si 0.84 -4.64 -2.18", "O 7.16 -1.95 -4.40", "O 0.50 -3.78 -3.55", "O 9.56 0.53 -5.45", "O -0.20 1.49 -4.57", "Si 6.61 1.94 -2.70", "Si 8.80 3.80 -3.09", "O 5.57 1.27 -1.65", "O 9.44 2.76 -4.17", "Si 4.55 0.10 -2.22", "Si 1.04 0.56 -5.10"]}, "run_times": ["the ground state of a slab in VASP, in PBEsol and then r²SCAN and then HSE06, with its answer to a field (138 atoms): 1,082 s on 16 vCPUs (AMD EPYC).", "a core hole of a slab in VASP, in PBEsol and then r²SCAN and then HSE06, 5 runs (138 atoms): 578 to 1,041 s each on 16 vCPUs (AMD EPYC, Intel Xeon)."]}